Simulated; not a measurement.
{"property": "binding of a point defect to a dislocation", "host": "GaAs", "host_structure": "zinc-blende", "dislocation": "perfect 60° dislocation", "burgers_vector": "1/2⟨110⟩, 4.01 Å long", "line": "⟨110⟩", "glide_plane": "{111}", "core": "As core", "form": "glide set, with a 5/7 ring and a single period (rings as seen along the line)", "defect": "interstitial Cu", "series": ["Interstitials at the perfect 60° dislocation (As core) in GaAs, by defect", "Interstitial Cu at the dislocations of GaAs, by dislocation"], "definition": "The defect's energy in the perfect crystal less that at its best place found at the core, each over the same cell without it, so that a positive value means attraction. The defect is defined by the atoms added and removed, and may take any shape. The main value has the Fermi level at the middle of each method's own gap, and on each side the charge that HSE06 makes stable there, among those found. The cores' own bands keep their filling.", "cell": "A periodic cell of 576 atoms, 16.0 Å long along the line, has two straight dislocations of opposite sign. Each lies 20 Å from the nearest other, and the cell was strained to cancel its mean stress, except along the line. They were begun undissociated, and the cell is too small for widely split partials. The two cores are chemically unlike, and can carry opposite charges, which shifts each one's electrostatic potential. One dislocation takes the defect.", "method": "Plane-wave PAW DFT in our DFT code, at 0 K, with no vibrations or spin–orbit coupling. Every run has a cutoff of 330 eV (the middle of its fade, and below the program's default for many elements), with our DFT code's larger frozen core for As, and Gaussian smearing of 0.01 eV. r²SCAN relaxed the structures, at its own lattice. The values in HSE06 and a dielectric-dependent r²SCAN hybrid (8.6% exact exchange, which is 1/ε∞ in r²SCAN) are single points on those. Each supercell's energy follows our DFT code's search for lower electronic states, magnetic ones included. The reference is a perfect supercell of 576 atoms with the same length along the line. Forces are under 0.02 eV/Å, at the k-point (¼, ¼, ¼). Charged cells have Kumagai and Oba's correction, with r²SCAN's static permittivity (a mean of 13.7), and the two cells are aligned by the potential at the atoms farthest from the cores. A charge counts only where our own test finds its carriers bound to the defect, and not spread through the cell or along a core. A carrier that only a hybrid's own relaxation would trap is missed.", "search": "At the core the learned potential PET-MAD made 96 relaxations, from unlike hollows and other places and from random leaps. At each charge of the main search another learned potential relaxed 76 starts. In 120 more in all, the interstitial had changed places with a near atom. DFT relaxed 18 structures: the lowest of those, and at other charges its own lowest and some with a bond opened. The perfect crystal was searched likewise, with 15 in DFT.", "known_errors": "This kind of calculation missed its small check against measurements. In Si, r²SCAN binds neutral O 44% and neutral B 90% more strongly than measured, and neutral Au 53% more weakly, though measurements average over sites. A weaker check of sites, mostly against images of nitride alloys, passed with 9 of 10: in eight cases in GaN, AlN and diamond (four from one experiment) r²SCAN puts the solute on the observed side of the core, as its size alone would, and in GaN it picks the dislocation that gathers more Al, but not the one that gathers more Mg. Binding energies in other hosts, and the charge levels, are unchecked. In 15 repeats, a cell with 1.8 times the atoms changed r²SCAN's binding by 0.025 eV (3%) on average, and by up to 0.08 eV (20%) for a charged dopant in GaAs. In 5, a longer line changed it by 0.016 eV (1%) on average. In 29 random cases, two searches from different seeds, one twice as wide and neither with exchanges of atoms, gave main values within 0.05 eV in 25. For a vacancy and an interstitial in SiC they differed by 0.6 and 0.7 eV (19 and 66%). In 6 cases the energy at some charge differed by over 0.1 eV, so the other charges and the levels are less sure. On 67 bindings in 14 semiconductors, r²SCAN in VASP differed by 0.024 eV (2%) on average, and at most by 0.18 eV (43%), for Cu in InP. That leaves out five in which VASP ended in another spin state, and those in which it gave no value. In 58 tests of r²SCAN, PBEsol and RPBE on small cells, these settings gave forces within 0.5% of those at 600 eV with the default cores.", "doubts": ["A charged defect's binding here includes the electrostatic potential of a charged line, which depends on the distance to the other core, and in a real crystal on its screening."], "charge": {"at_the_core": 1, "in_the_perfect_crystal": 1}, "binding_energy_eV": {"r²SCAN": 1.33, "HSE06": 1.2, "dielectric-dependent r²SCAN hybrid": 1.32}, "agreement": "All find attraction. They span 0.13 eV, or 10% of their mean size.", "by_charge": {"+3": {"r²SCAN at the core": "leaves holes in a band", "r²SCAN in the perfect crystal": "leaves holes in a band"}, "+1": {"r²SCAN at the core": "3 As + 1 Ga at 2.27–2.58 Å, 0.0 μB", "r²SCAN in the perfect crystal": "4 As + 6 Ga at 2.50–2.89 Å, 0.0 μB", "binding_eV": {"r²SCAN": 1.33, "HSE06": 1.2}}, "0": {"r²SCAN at the core": "4 As + 1 Ga at 2.37–2.59 Å, 1.0 μB, but not stable while the clean core is neutral, so the core itself may hold these carriers", "r²SCAN in the perfect crystal": "4 Ga + 3 As at 2.46–2.85 Å, 1.0 μB, and metastable, as freeing carriers to a band gains 0.54 eV"}, "−1": {"r²SCAN at the core": "4 As + 1 Ga at 2.38–2.70 Å, 0.0 μB, but not stable while the clean core is neutral, so the core itself may hold these carriers", "r²SCAN in the perfect crystal": "4 As + 1 Ga at 2.28–2.52 Å, 0.0 μB, and metastable, as freeing carriers to a band gains 0.47 eV"}, "−3": {"r²SCAN at the core": "leaves electrons in a band", "r²SCAN in the perfect crystal": "leaves electrons in a band"}}, "charge_levels": {"about": "Transitions between the charges that count, in eV above the perfect crystal's valence edge, so with no shallow, hydrogen-like ones. HSE06 has only the charges that r²SCAN makes stable in or near its gap, at the core or in the crystal. The core's are given only within the window in which the clean core stays neutral, as judged by the clean array's bands and by opening or forming a bond to trap two carriers, with like trials of one. Here it's narrowed by a deeper trap, which separate runs found by relaxing a guest's charged form without the guest.", "r²SCAN": {"crystal's_gap": 0.96, "in_the_perfect_crystal": "none found", "window": [0.16, 0.72], "at_the_core": "none found", "binding_eV_with_the_Fermi_level_at_the_window's_ends": [1.33, 1.33]}, "HSE06": {"crystal's_gap": 1.36, "in_the_perfect_crystal": "none found", "window": [0.39, 1.08], "at_the_core": "none found", "binding_eV_with_the_Fermi_level_at_the_window's_ends": [1.2, 1.2]}}, "by_place": {"about": "r²SCAN's binding at each unlike place that it relaxed, with the charge +1 there and in the perfect crystal.", "columns": ["x from the core's middle (Å)", "y", "the clean site's volume (% over the crystal's)", "nearest atoms", "binding (eV)"], "rows": [[0.5, -0.1, 1.1, "3 As + 1 Ga at 2.27–2.58 Å", 1.33], [-0.2, -0.1, 1.3, "3 As + 1 Ga at 2.26–2.80 Å", 0.91], [2.9, -0.8, -0.4, "3 As + 3 Ga at 2.33–2.76 Å", 0.85], [-2.9, -0.4, -2.6, "3 As + 1 Ga at 2.26–2.57 Å", 0.8], [3.7, -0.5, 0.8, "2 As + 2 Ga at 2.26–2.63 Å", 0.71]]}, "structures_in_r²SCAN": {"about": "Of the main states. Atoms are given in Å from the guest, with z along the line, and at the core y normal to {111}. The crystal's nearest neighbours are 2.45 Å apart. An interstitial's clean site is the six nearest atoms of the clean cell. A Löwdin charge depends on its basis, and suits only a comparison of the two places.", "clean_core": {"period_ang": 4.01, "in_8.02_ang_of_line": {"rings_of_3_4_5_or_7_atoms": {"5": 2, "7": 6}, "atoms_without_their_four_usual_neighbours": {"As bonded to 1 As and 2 Ga": 2, "As bonded to 1 As and 3 Ga": 2}}, "shortest_and_longest_bonds_ang": {"Ga–As": [2.38, 2.63], "As–As": [2.46, 2.46]}, "least_and_greatest_bond_angle_deg": [83, 137]}, "at_the_core": {"ang_from_the_core's_middle": 0.5, "side": "level with its middle", "clean_site's_Voronoi_volume_percent_over_the_crystal's": 1.1, "electron's_potential_energy_at_the_clean_site_over_the_far_atoms'_eV": 0.18, "nearest_atoms": "3 As + 1 Ga at 2.27–2.58 Å", "host_atoms_that_moved_over_0.3_bonds": 0, "Lowdin_charge_e": 0.74, "moment_added_to_the_cell_muB": 0.0, "charge_correction_eV": 0.05, "atoms": ["Cu 0.00 0.00 0.00", "As 0.14 -0.30 -2.25", "As 0.09 -0.17 2.28", "As -2.19 -0.28 0.83", "Ga 2.15 0.76 1.21", "Ga 0.58 -2.67 -1.93", "Ga -3.02 0.81 -1.21", "Ga 0.57 -2.58 2.16", "As 3.37 -0.06 -0.72", "Ga 2.19 0.80 -2.87", "As 1.61 3.20 1.05", "As 1.67 -3.38 0.11", "Ga -2.64 -2.68 0.50", "As -2.12 -0.27 -3.19", "Ga 0.28 3.92 -1.00", "As -2.27 3.20 -1.14", "Ga -2.95 0.84 2.86", "As -1.62 -3.54 -1.56"]}, "in_the_perfect_crystal": {"nearest_atoms": "4 As + 6 Ga at 2.50–2.89 Å", "host_atoms_that_moved_over_0.3_bonds": 0, "Lowdin_charge_e": 0.84, "moment_added_to_the_cell_muB": 0.0, "charge_correction_eV": 0.05, "atoms": ["Cu 0.00 0.00 0.00", "As 2.36 0.82 0.00", "As -1.18 0.82 -2.04", "As -1.18 0.82 2.05", "As 0.00 -2.51 0.00", "Ga 1.17 1.65 -2.04", "Ga 1.17 1.65 2.04", "Ga -2.36 1.65 0.00", "Ga 2.35 -1.67 0.00", "Ga -1.18 -1.67 -2.04", "Ga -1.18 -1.67 2.04"]}}, "run_times": ["r²SCAN relaxation of the host alone in the dipole's cell, with a search for lower electronic states, in our DFT code (576 atoms): 45 s on one H200.", "a search of a defect's sites and shapes, with the learned potential PET-MAD, 2 runs (576 atoms): 294 to 550 s each on 16 vCPUs (Intel Xeon).", "r²SCAN relaxation of the defect in the dipole's cell, with a search for lower electronic states, in our DFT code, 17 runs (577 atoms): 66 to 114 s each on one H100.", "relaxations with a learned potential, and not DFT, 14 runs (577 atoms): 5 to 36 s each on one shared H100.", "r²SCAN relaxation of the defect in the dipole's cell, with a search for lower electronic states, in our DFT code (577 atoms): 2,207 s on 60 vCPUs (AMD EPYC).", "r²SCAN relaxation of the host after the guest has left, in the dipole's cell, with a search for lower electronic states, in our DFT code, 2 runs (576 atoms): 69 to 73 s each on one H100.", "HSE06 single point of the defect in the dipole's cell, with a search for lower electronic states, in our DFT code, 2 runs (577 atoms): 129 to 130 s each on one H100.", "HSE06 single point of the host alone in the dipole's cell, with a search for lower electronic states, in our DFT code (576 atoms): 92 s on one H200.", "r²SCAN relaxation of carriers that the clean core traps, in the dipole's cell, with a search for lower electronic states, in our DFT code (576 atoms): 54 s on one H200.", "r²SCAN relaxation of carriers that the clean core traps, in the dipole's cell, with a search for lower electronic states, in our DFT code, 7 runs (576 atoms): 51 to 119 s each on one H100.", "dielectric-dependent r²SCAN hybrid single point of the defect in the dipole's cell, with a search for lower electronic states, in our DFT code (577 atoms): 149 s on one H100.", "dielectric-dependent r²SCAN hybrid single point of the host alone in the dipole's cell, with a search for lower electronic states, in our DFT code (576 atoms): 111 s on one H200.", "r²SCAN relaxation of the host alone in the perfect supercell, with a search for lower electronic states, in our DFT code (576 atoms): 41 s on one H100.", "r²SCAN relaxation of the defect in the perfect supercell, with a search for lower electronic states, in our DFT code, 15 runs (577 atoms): 62 to 213 s each on one H100.", "HSE06 single point of the defect in the perfect supercell, with a search for lower electronic states, in our DFT code, 2 runs (577 atoms): 121 to 126 s each on one H100.", "HSE06 single point of the host alone in the perfect supercell, with a search for lower electronic states, in our DFT code (576 atoms): 87 s on one H200.", "dielectric-dependent r²SCAN hybrid single point of the defect in the perfect supercell, with a search for lower electronic states, in our DFT code (577 atoms): 144 s on one H100.", "dielectric-dependent r²SCAN hybrid single point of the host alone in the perfect supercell, with a search for lower electronic states, in our DFT code (576 atoms): 114 s on one H200."]}